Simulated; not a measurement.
{"step": "AlH3(N(CH3)3)* → AlH2(N(CH3)3)* + H*", "covered_by": "Al*, 16 in the cell, or 14.3 a nm²", "face": "Mo(110)", "about": "Part of a network of reactions for the thermal atomic layer deposition of Mo on itself. The slab was cut from the crystal at rev-vdW-DF2's lattice (a = 3.149 Å), and is 6.7 Å thick, with its lowest 50% of atoms held. In rev-vdW-DF2's tests of this slab with Cl, CO and an adatom, a finer k-mesh than the energies' moved an energy of adsorption by up to 0.03 eV (1.5%), a wider cell (where the site was the same) by 0.02 eV (0.8%), and more held layers by 0.02 eV (0.9%), where the percentages are of those energies' mean size. ", "method": "Plane-wave PAW DFT in our DFT code. rev-vdW-DF2 made the structures and vibrations, from starts that learned potentials proposed, and r²SCAN+rVV10, optB88-vdW and RPBE are single points on those structures. optB88-vdW is close kin to rev-vdW-DF2, so their agreement shows little. RPBE has no dispersion, so it binds large fragments too weakly, to the slab and to each other. A star marks what is adsorbed. Energies are electronic, with no zero-point energy unless they say so. PET-MAD ran with D3 dispersion. The slab is Mo64, with its lowest 32 atoms held, in a cell of 1.12 nm² by 27.5 Å, with a dipole correction. Its k-mesh is 2×2 shifted for structures and 3×3 for energies, which are extrapolated from a Gaussian smearing of 0.2 eV. Each energy had a search for lower electronic states. rev-vdW-DF2's also tested for a magnet, and the other methods have spin only where it found one. In a bond or a structure the slab's atoms are marked (s) and the layer's (l), and z is from the slab's highest atom under the layer alone. Atoms count as bonded within 1.22 times the sum of their covalent radii plus 0.1 Å, and hollows of different stacking aren't told apart. Wavenumbers are with the slab held still, so by the reduced mass the stretch of a bond to one of its atoms is too low, by up to about half where that atom is much the lighter. The layer is held still too, so the stretch of a heavy atom's bond to one of its light atoms can be several times too low. The layer serves as the surface. Its atoms stay near their places in the lowest arrangement found in which all touch the slab, and none of the slab's moves by over about 1.8 Å. Each energy is taken against that layer alone. Whatever the equation names is added to the whole layer. Whether such a layer would form, or last at a process's temperature, isn't tested here. Each reactant and product is at its lowest found, in a cell of its own with the whole layer.", "the_layer_alone_in_rev-vdW-DF2": {"copies_by_their_bonds": {"Al to 3 Mo": 16}, "contacts_of_bonding_length_between_copies": {"Al–Al": 48}}, "search": "The learned potential PET-MAD began 18 scans and 40 guesses with the bonds half made, and refined the lowest. DFT tried 3 of its lowest paths, and a lower one may exist. Moves between sites are taken to be faster than the step.", "known_errors": ["Against 15 barriers of small molecules on Ru, Rh, Ir and NiAl, derived from measurements (three are those of functionals that match molecular beams, one of them RPBE), the mean absolute error was 0.41 eV (46% of the mean size) in rev-vdW-DF2, 0.50 (55%) in r²SCAN+rVV10, 0.35 (39%) in optB88-vdW and 0.16 (18%) in RPBE. On average rev-vdW-DF2 put the 7 from the gas 0.56 eV (77%) too low, the 5 splittings on the surface 0.29 eV (31%) too low and the 3 recombinations 0.28 eV (22%) too high. In rev-vdW-DF2, 29 differences between them of over 0.2 eV (0.87 on average) were 58% off, and 86% had the right sign. So rev-vdW-DF2 missed our pass mark (0.2 eV and 25%, with differences under 50% off and 85% right in sign). RPBE met it. Trends between faces are barely tested. No measured case had a halogen, a precursor or a large ligand, or was on Mo or a silicide.", "In all 26 whole reactions that were checked against tabulated enthalpies (of metal halides, carbonyls and RuO₄), all four methods put the way from the gaseous precursor to the film too far uphill, by a mean 1.6 to 1.9 eV a molecule (47% to 57% of the mean size). Their spread doesn't show this error, and how it's shared among the steps is unknown.", "That check is of clean faces. Among spectators only two values were checked, water's binding among O on Ru and CO's barrier to burning among O on Rh (with 0.44 of a layer, against the measured 0.5), and the mean absolute error was 0.18 eV (20% of the mean size) in rev-vdW-DF2, 0.33 (37%) in r²SCAN+rVV10, 0.18 (21%) in optB88-vdW and 0.27 (30%) in RPBE. These are too few for a pass.", "A lower arrangement may exist. A fragment that is no step's reactant has seldom had such a start.", "Of 161 random states and tops on covered faces, a search twice as long from another seed found one lower by over 0.1 eV for 29 (18%), by 1.12 eV at most, and only a higher one for 25. It found one for 1 of the 2 that had none.", "In 14 random cases with no spin in the narrower cells, VASP's r²SCAN+rVV10 gave the saddles' heights over their two ends within 0.008 eV of this program's on average (1.0% of their mean size), and 0.04 eV at worst."], "outcome": "The top is a saddle that was converged on DFT's forces, with a negative curvature along its mode. DFT relaxations from its two sides gave the structures before and after it. Those could stop at 0.05 eV/Å, so either may be a shelf and no true minimum.", "top_above_the_reactants_eV": {"covered": {"rev-vdW-DF2": 0.34, "r²SCAN+rVV10": 0.51, "optB88-vdW": 0.31, "RPBE": 0.28, "range": "0.23 eV, 64% of their mean size (0.20 eV without RPBE)"}, "clean": {"rev-vdW-DF2": 0.08, "r²SCAN+rVV10": 0.07, "optB88-vdW": 0.1, "RPBE": 0.08}}, "top_above_the_free_molecule_eV": {"covered": {"rev-vdW-DF2": -1.36, "r²SCAN+rVV10": -1.63, "optB88-vdW": -1.33, "RPBE": -0.55, "range": "1.08 eV, 89% of their mean size (0.30 eV without RPBE)", "signs": "agree"}, "clean": {"rev-vdW-DF2": -3.46, "r²SCAN+rVV10": -3.88, "optB88-vdW": -3.33, "RPBE": -2.51}}, "rise_of_the_top_from_the_clean_face_eV": {"rev-vdW-DF2": 2.1, "r²SCAN+rVV10": 2.26, "optB88-vdW": 2.0, "RPBE": 1.96, "range": "0.30 eV, 14% of their mean size (0.26 eV without RPBE)", "signs": "agree"}, "rates": {"about": "By transition-state theory, at kT/h over the highest in free energy of the top and the two sides, with no tunnelling, diffusion or count of equivalent paths. Where two fragments meet, a constant is per site, and is to be multiplied by both coverages. The adsorbate's atoms vibrate harmonically on a rigid slab, with imaginary modes and those under 50 cm⁻¹ raised to that, which understates the entropy of what is loosely bound. They leave out the layer's own vibrations and the entropy of its arrangements. The products apart have no energy here, so no rise to them is counted.", "°C": [200, 300, 400], "forward": {"rev-vdW-DF2_zero_point_change_to_the_top_eV": -0.06, "rev-vdW-DF2_prefactor_over_the_top_at_300_°C_per_s": "1.1e+13", "log10_rate_constant_per_s": {"rev-vdW-DF2": [10.0, 10.6, 11.0], "r²SCAN+rVV10": [8.2, 9.1, 9.7], "optB88-vdW": [10.2, 10.8, 11.2], "RPBE": [10.6, 11.1, 11.5], "range": [2.4, 2.0, 1.8], "range_without_RPBE": [2.0, 1.7, 1.5]}}, "from_the_gas": {"about": "Of an ideal gas that is trapped at every collision, and then either leaves or takes this step, on 15 sites a nm².", "collisions_per_site_and_s_at_10_Pa": [8600.0, 7800.0, 7200.0], "log10_chance_per_collision": {"rev-vdW-DF2": [0.0, 0.0, 0.0], "r²SCAN+rVV10": [0.0, 0.0, 0.0], "optB88-vdW": [0.0, 0.0, 0.0], "RPBE": [0.0, -0.2, -0.6], "range": [0.0, 0.2, 0.6], "range_without_RPBE": [0.0, 0.0, 0.0]}}}, "in_rev-vdW-DF2": {"apart": {"AlH3(N(CH3)3)*": "Al to 4 Al; H to 1 Al (×3)"}, "along_the_path": {"before": {"eV_against_the_top_on_the_structures_mesh": -0.12, "parting_Al1–H16_Å": 1.83, "bonded": "Al to 3 Al; H to 1 Al (×2)"}, "top": {"eV_against_the_top_on_the_structures_mesh": 0.0, "parting_Al1–H16_Å": 2.64, "bonded": "Al to 3 Al; H to 1 Al (×2)"}, "after": {"eV_against_the_top_on_the_structures_mesh": -0.1, "parting_Al1–H16_Å": 3.82, "bonded": "Al to 3 Al; H to 2 Al; H to 1 Al"}}, "at_the_top": {"bonds_to_the_slab_Å": {"Al1–Al(l)": [2.59, 2.93, 3.08], "H16–Al(l)": [1.62], "H17–Al(l)": [1.75]}, "own_bonds_Å": {"Al1–N6": 2.12, "C2–N6": 1.49, "N6–C7": 1.48, "N6–C11": 1.48, "Al1–H15": 1.61, "Al1–H17": 1.77}, "bader_charge_e": "not given, as its basins were doubtful", "work_function_eV": {"the_layer_alone": 4.59, "with_it": 3.25}, "wavenumbers_cm-1": "78i 49 52 73 104 154 200 236 246 257 292 308 313 413 415 444 479 523 664 707 799 977 983 1033 1072 1079 1083 1208 1222 1229 1312 1385 1388 1422 1424 1428 1438 1449 1453 1463 1710 1760 2917 2922 2926 2989 3001 3007 3031 3048 3051", "structure_Å": "Al1 0.00 0.00 4.41; C2 -1.32 -1.49 6.41; H3 -0.28 -1.81 6.55; H4 -1.78 -2.07 5.60; H5 -1.89 -1.65 7.35; N6 -1.35 -0.05 6.04; C7 -0.77 0.76 7.14; H8 -1.37 0.63 8.06; H9 0.27 0.44 7.32; H10 -0.78 1.82 6.86; C11 -2.76 0.36 5.83; H12 -2.81 1.43 5.63; H13 -3.17 -0.18 4.97; H14 -3.35 0.12 6.73; H15 1.23 -0.35 5.38; H16 -1.87 1.75 3.76; H17 0.55 1.59 3.86; Al(l) -0.88 -1.10 2.23; Al(l) 1.85 -1.02 2.17; Al(l) 0.94 1.61 2.15; Al(l) -1.90 1.53 2.15"}}, "doubts": ["Some of these results are doubtful; see the notes after them."], "notes_on_the_results": {"doubts": ["In rev-vdW-DF2 1 of 3 starts of AlH3(N(CH3)3)* on the clean face didn't stay as they were. The lowest of those became AlH2(N(CH3)3)* + H*, 0.11 eV above the given state, which may be short-lived.", "On PET-MAD 71 of 112 starts of AlH3(N(CH3)3)* on the clean face broke up, so it may split as it lands. Its state is only the lowest that stayed whole."]}, "run_times": ["a search for a fragment's layers with the learned potential PET-MAD (82 atoms): 610 s on 16 vCPUs (AMD EPYC).", "anneals by molecular dynamics, and relaxations with a learned potential, and not DFT (80 atoms): 119 s on one shared H100.", "relaxations with a learned potential, and not DFT (80 atoms): 1 s on one shared H100.", "rev-vdW-DF2 relaxation of a slab in our DFT code, 3 runs (80 atoms): 33 to 86 s each on 16 vCPUs (AMD EPYC, Intel Xeon).", "rev-vdW-DF2 single point on a slab in our DFT code, with a search for lower electronic states, 4 runs (80 to 97 atoms): 63 to 523 s each on 16 vCPUs (AMD EPYC, Intel Xeon).", "a search for a fragment's poses with the learned potential PET-MAD (97 atoms): 1,166 s on 16 vCPUs (Intel Xeon).", "a search for a step's saddles with the learned potential PET-MAD (97 atoms): 719 s on 16 vCPUs (AMD EPYC).", "rev-vdW-DF2 search for a saddle and its ends in our DFT code, with the learned potential PET-MAD choosing the steps (97 atoms): 1,272 s on 16 vCPUs (Intel Xeon).", "r²SCAN+rVV10 single point on a slab in our DFT code, with a search for lower electronic states, 2 runs (80 to 97 atoms): 209 to 371 s each on 16 vCPUs (AMD EPYC, Intel Xeon).", "optB88-vdW single point on a slab in our DFT code, with a search for lower electronic states, 2 runs (80 to 97 atoms): 75 to 86 s each on 16 vCPUs (AMD EPYC).", "RPBE single point on a slab in our DFT code, with a search for lower electronic states, 2 runs (80 to 97 atoms): 42 to 66 s each on 16 vCPUs (AMD EPYC).", "rev-vdW-DF2 force constants of an adsorbate by finite differences in our DFT code, 3 runs (97 atoms): 566 to 3,139 s each on 16 vCPUs (AMD EPYC, Intel Xeon)."]}